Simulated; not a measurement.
{"series": "Core levels after adsorption of W(CO)6 on Ru(0001)", "what_changes": "how the surface is ended", "about": "These values are gathered from the members' own records, and the series may have further members that aren't given here. A pair of members is compared in the methods that have both. The methods disagree on it if two put it in opposite orders, each by more than any stated margin, and it's otherwise too close to tell if one is within that margin. Signs are counted likewise. A percentage is null where the mean size is within the margin. Agreement between methods doesn't show that they're right.", "quantities": [{"quantity": "W 4f7/2 binding energy from the Fermi level, in eV", "methods_and_checks": ["Plane-wave PAW DFT in VASP 6.6.1, as the difference of total energies with and without a core hole, corrected on a surface for the hole's periodic images. Each functional takes the same structure, which r²SCAN+rVV10 in our DFT code relaxed, mostly from a learned potential's proposal. Each element's binding energies are tied to one measured line, so the functionals' agreement on their size shows little, and it's their changes between members that test them. The runs have a frozen core, and on our test molecules r²SCAN's 2p shifts of Al, Si, P and S were on average 6 to 7% larger than all-electron PySCF's, by up to 0.6 eV, and some metals' were off by as large a share or more. A small shift whose initial- and final-state parts nearly cancel can be off by a larger one. A member with unlike atoms of an element gives the sort that its note names. Unless the quantity names an element, that atom can be of another element from one member to the next, as the one that binds comes first. Outside metals each face has its own zero, its vacuum level, so a change of binding energy between faces includes that of their potentials, and spectra wouldn't show it as it stands. Members can differ in their site and coverage, and their own records have the known errors."], "members": [{"member": "bare Ru(0001)", "note": "4f7/2 of W in W(CO)6, bonded to 6 C, and to 2 Ru of the surface; its sort is unchecked against measurements", "r²SCAN": 31.33, "RPBE": 31.35, "PBEsol": 31.31}, {"member": "Ru(0001), with a quarter layer of O in hcp hollows (2×2)", "note": "4f7/2 of W in W(CO)6, bonded to 6 C, and to 3 Ru of the surface; its sort is unchecked against measurements", "r²SCAN": 31.35, "RPBE": 31.36, "PBEsol": 31.33}], "agreement": {"margin": 0.1, "all methods": {"on_each_member's_sign": {"agree": 2, "disagree": 0}, "on_each_pair's_order": {"agree": 0, "disagree": 0, "too_close_to_tell": 1}}, "RPBE against r²SCAN": {"on_each_member's_sign": {"agree": 2, "disagree": 0}, "on_each_pair's_order": {"agree": 0, "disagree": 0, "too_close_to_tell": 1}, "mean_difference": 0.015, "mean_absolute_difference_as_percent_of_the_mean_size": 0.0, "mean_absolute_difference_in_changes_between_members_as_percent_of_their_mean_size": null}, "PBEsol against r²SCAN": {"on_each_member's_sign": {"agree": 2, "disagree": 0}, "on_each_pair's_order": {"agree": 0, "disagree": 0, "too_close_to_tell": 1}, "mean_difference": -0.02, "mean_absolute_difference_as_percent_of_the_mean_size": 0.1, "mean_absolute_difference_in_changes_between_members_as_percent_of_their_mean_size": null}}}, {"quantity": "O 1s binding energy from the Fermi level, in eV", "methods_and_checks": ["Plane-wave PAW DFT in VASP 6.6.1, as the difference of total energies with and without a core hole, corrected on a surface for the hole's periodic images. Each functional takes the same structure, which r²SCAN+rVV10 in our DFT code relaxed, mostly from a learned potential's proposal. Each element's binding energies are tied to one measured line, so the functionals' agreement on their size shows little, and it's their changes between members that test them. The runs have a frozen core, and on our test molecules r²SCAN's 2p shifts of Al, Si, P and S were on average 6 to 7% larger than all-electron PySCF's, by up to 0.6 eV, and some metals' were off by as large a share or more. A small shift whose initial- and final-state parts nearly cancel can be off by a larger one. A member with unlike atoms of an element gives the sort that its note names. Unless the quantity names an element, that atom can be of another element from one member to the next, as the one that binds comes first. Outside metals each face has its own zero, its vacuum level, so a change of binding energy between faces includes that of their potentials, and spectra wouldn't show it as it stands. Members can differ in their site and coverage, and their own records have the known errors."], "members": [{"member": "bare Ru(0001)", "note": "1s of O in W(CO)6, bonded to C, and to Ru of the surface; its sort is unchecked against measurements", "r²SCAN": 530.81, "RPBE": 530.82, "PBEsol": 530.96}, {"member": "Ru(0001), with a quarter layer of O in hcp hollows (2×2)", "note": "1s of O in W(CO)6, bonded to C, and to Ru of the surface; its sort is unchecked against measurements", "r²SCAN": 531.16, "RPBE": 531.17, "PBEsol": 531.31}], "agreement": {"margin": 0.1, "all methods": {"on_each_member's_sign": {"agree": 2, "disagree": 0}, "on_each_pair's_order": {"agree": 1, "disagree": 0}}, "RPBE against r²SCAN": {"on_each_member's_sign": {"agree": 2, "disagree": 0}, "on_each_pair's_order": {"agree": 1, "disagree": 0}, "mean_difference": 0.01, "mean_absolute_difference_as_percent_of_the_mean_size": 0.0, "mean_absolute_difference_in_changes_between_members_as_percent_of_their_mean_size": 0.0}, "PBEsol against r²SCAN": {"on_each_member's_sign": {"agree": 2, "disagree": 0}, "on_each_pair's_order": {"agree": 1, "disagree": 0}, "mean_difference": 0.15, "mean_absolute_difference_as_percent_of_the_mean_size": 0.0, "mean_absolute_difference_in_changes_between_members_as_percent_of_their_mean_size": 0.0}}}, {"quantity": "C 1s binding energy from the Fermi level, in eV", "methods_and_checks": ["Plane-wave PAW DFT in VASP 6.6.1, as the difference of total energies with and without a core hole, corrected on a surface for the hole's periodic images. Each functional takes the same structure, which r²SCAN+rVV10 in our DFT code relaxed, mostly from a learned potential's proposal. Each element's binding energies are tied to one measured line, so the functionals' agreement on their size shows little, and it's their changes between members that test them. The runs have a frozen core, and on our test molecules r²SCAN's 2p shifts of Al, Si, P and S were on average 6 to 7% larger than all-electron PySCF's, by up to 0.6 eV, and some metals' were off by as large a share or more. A small shift whose initial- and final-state parts nearly cancel can be off by a larger one. A member with unlike atoms of an element gives the sort that its note names. Unless the quantity names an element, that atom can be of another element from one member to the next, as the one that binds comes first. Outside metals each face has its own zero, its vacuum level, so a change of binding energy between faces includes that of their potentials, and spectra wouldn't show it as it stands. Members can differ in their site and coverage, and their own records have the known errors."], "members": [{"member": "bare Ru(0001)", "note": "1s of C in W(CO)6, bonded to O and W, and to 3 Ru of the surface; its sort is unchecked against measurements", "r²SCAN": 285.05, "RPBE": 285.07, "PBEsol": 285.28}, {"member": "Ru(0001), with a quarter layer of O in hcp hollows (2×2)", "note": "1s of C in W(CO)6, bonded to O and W, and to 3 Ru of the surface; its sort is unchecked against measurements", "r²SCAN": 285.36, "RPBE": 285.35, "PBEsol": 285.56}], "agreement": {"margin": 0.1, "all methods": {"on_each_member's_sign": {"agree": 2, "disagree": 0}, "on_each_pair's_order": {"agree": 1, "disagree": 0}}, "RPBE against r²SCAN": {"on_each_member's_sign": {"agree": 2, "disagree": 0}, "on_each_pair's_order": {"agree": 1, "disagree": 0}, "mean_difference": 0.005, "mean_absolute_difference_as_percent_of_the_mean_size": 0.0, "mean_absolute_difference_in_changes_between_members_as_percent_of_their_mean_size": 9.7}, "PBEsol against r²SCAN": {"on_each_member's_sign": {"agree": 2, "disagree": 0}, "on_each_pair's_order": {"agree": 1, "disagree": 0}, "mean_difference": 0.215, "mean_absolute_difference_as_percent_of_the_mean_size": 0.1, "mean_absolute_difference_in_changes_between_members_as_percent_of_their_mean_size": 9.7}}}, {"quantity": "shift from the substrate's own line, of a surface atom that the species has changed, in eV", "methods_and_checks": ["Plane-wave PAW DFT in VASP 6.6.1, as the difference of total energies with and without a core hole, corrected on a surface for the hole's periodic images. Each functional takes the same structure, which r²SCAN+rVV10 in our DFT code relaxed, mostly from a learned potential's proposal. Each element's binding energies are tied to one measured line, so the functionals' agreement on their size shows little, and it's their changes between members that test them. The runs have a frozen core, and on our test molecules r²SCAN's 2p shifts of Al, Si, P and S were on average 6 to 7% larger than all-electron PySCF's, by up to 0.6 eV, and some metals' were off by as large a share or more. A small shift whose initial- and final-state parts nearly cancel can be off by a larger one. A member with unlike atoms of an element gives the sort that its note names. Unless the quantity names an element, that atom can be of another element from one member to the next, as the one that binds comes first. Outside metals each face has its own zero, its vacuum level, so a change of binding energy between faces includes that of their potentials, and spectra wouldn't show it as it stands. Members can differ in their site and coverage, and their own records have the known errors."], "members": [{"member": "bare Ru(0001)", "note": "3d5/2 of surface Ru bonded to 9 Ru, and to C and W of the species; its sort is unchecked against measurements", "r²SCAN": -0.32, "RPBE": -0.3, "PBEsol": -0.31}, {"member": "Ru(0001), with a quarter layer of O in hcp hollows (2×2)", "note": "3d5/2 of surface Ru bonded to 9 Ru, and to O and C of the species; its sort is unchecked against measurements", "r²SCAN": -0.14, "RPBE": -0.12, "PBEsol": -0.12}], "agreement": {"margin": 0.1, "all methods": {"on_each_member's_sign": {"agree": 2, "disagree": 0}, "on_each_pair's_order": {"agree": 1, "disagree": 0}}, "RPBE against r²SCAN": {"on_each_member's_sign": {"agree": 2, "disagree": 0}, "on_each_pair's_order": {"agree": 1, "disagree": 0}, "mean_difference": 0.02, "mean_absolute_difference_as_percent_of_the_mean_size": 8.7, "mean_absolute_difference_in_changes_between_members_as_percent_of_their_mean_size": 0.0}, "PBEsol against r²SCAN": {"on_each_member's_sign": {"agree": 2, "disagree": 0}, "on_each_pair's_order": {"agree": 1, "disagree": 0}, "mean_difference": 0.015, "mean_absolute_difference_as_percent_of_the_mean_size": 6.5, "mean_absolute_difference_in_changes_between_members_as_percent_of_their_mean_size": 5.6}}}]}